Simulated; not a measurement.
{"formula": "CdVBr4", "space_group": "C2/m", "property": "effective masses", "method": {"name": "r²SCAN+U+rVV10 without spin–orbit coupling or phonons, as the bare bands' conductivity masses, averaged over each edge's carriers at 300 K", "program": "The DFT code and BoltzTraP2 26.3.1"}, "notes": ["The layers lie in the bc plane.", "A carrier's mass is the harmonic mean over directions.", "The distance to the next band is the least at one k-point, among the states within 0.1 eV of the edge.", "The moments are held in their order, which a real crystal may have lost at 300 K. Another order, even of nearly the same energy, can halve or double a heavy mass.", "Values are capped at 50 mₑ. A heavier mass is only rough, and the interpolation's noise can make it far too light.", "These masses can depend strongly on the U, and with the same U two codes differed by a quarter in one of our tests. Real carriers in such a crystal may hop as small polarons, which are left out.", "The remaining notes are on the crystal's structure and ground state.", "In our tests on five chlorides and bromides, the gap in r²SCAN with a U was up to 1.5 eV too narrow.", "r²SCAN+U+rVV10 can choose the wrong magnetic order, or give one to a crystal that really has none."], "caution": "Some of these results are doubtful; see the notes after them.", "values": {"electron_mass_mₑ": 0.38, "electron_masses_by_direction_mₑ": {"along b": 0.33, "at 10° from c": 0.34, "at 10° from the normal to the bc plane": 0.51}, "electron_mass_within_layers_mₑ": 0.34, "electron_density_of_states_mass_mₑ": 0.37, "effective_density_of_conduction_states_at_300_K_per_cm3": 5.7e+18, "distance_to_the_next_conduction_band_of_its_spin_eV": 0.85, "hole_mass_mₑ": 14, "hole_masses_by_direction_mₑ": {"along b": 7.1, "at 16° from the normal to the ab plane": 18, "at 16° from a": "over 50"}, "hole_mass_within_layers_mₑ": 11, "hole_density_of_states_mass_mₑ": 10, "effective_density_of_valence_states_at_300_K_per_cm3": 8.5e+20, "distance_to_the_next_valence_band_of_its_spin_eV": 0.03}, "structure": {"cell": {"a": 14.171, "b": 3.891, "c": 6.783, "beta": 118.77}, "sites": [["Cd", "2a", 0, 0, 0], ["V", "2d", 0, 0.5, 0.5], ["Br", "4i", 0.1206, 0, 0.4666], ["Br", "4i", 0.3766, 0, 0.0563]], "relaxed_in": "r²SCAN+U+rVV10 (U = 1 eV on V)", "starting_structure": "a calculated one from the Alexandria database"}, "ground_state": {"method": "r²SCAN+U+rVV10", "program": "dft", "energy_above_hull_meV_per_atom": 5, "magnetic_order": "antiferromagnetic"}, "notes_on_the_results": {"notes": ["Holes: 7.10 mₑ along b, 18.3 at 16° from the normal to the ab plane and 58 at 16° from a, with a harmonic mean of 14.1. Within the layers the mass runs from 7.10 mₑ along b to 27.9 along c, with a harmonic mean of 11.3. Their density-of-states mass, with all bands and valleys, is 10.5 mₑ. At the edge's own wavevector, the next band of its spin lies 0.07 eV lower. Among the states within 0.1 eV of the edge, that vertical distance falls to about 0.03 eV.", "The magnetic cell is twice as large as the crystal's primitive cell. That folds the bands, so the next band can be the same one, brought from another wavevector."], "on_the_method": {"known_error": "We have no test on magnets or on bands as narrow as its holes', whose masses depend strongly on the functional and the U, and whose real carriers often hop as small polarons."}}, "run_times": {"this_property": ["r²SCAN+U+rVV10 single point with band energies, 5 runs (12 atoms, 135 k-points, spin-polarised): from 13 s (bands at 121 k-points) to 93 s (bands at 320 k-points) on 16 vCPUs, summing to 3.5 min.", "BoltzTraP2, band interpolation and Boltzmann transport (12 atoms, 8 bands, 378 irreducible k-points): 7 s on 4 vCPUs (Intel Xeon).", "Together these used 56 vCPU-minutes."]}}